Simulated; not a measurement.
{"material": "amorphous Al₃₆B₂₅Si₂₂Ge₁₇ oxide", "nominal_atomic_percent": {"Al": 13.36, "B": 9.28, "Ge": 6.31, "O": 62.89, "Si": 8.16}, "how_its_cells_were_made": "The learned potential PET-MAD-S 1.6 cooled 6 melts of about 98 atoms (starting temperature 3800 to 4400 K) at 100 to 120 K/ps, with its pressure corrected to DFT's, to 45% of their starting temperature, and then to 300 K in a few ps. VASP, in r²SCAN+rVV10 without spin, then relaxed each glass's atoms and volume at 0 K. Springs kept the hot anions from pairing. So fast a quench leaves more disorder than a real glass has, and the composition may really crystallise or unmix.", "cell": "Number 2 of 6. One cell's values scatter about the glass's.", "atoms_in_the_cell": {"Al": 13, "B": 9, "Ge": 6, "O": 61, "Si": 8}, "structure": {"method": "A learned potential's quench, last relaxed in r²SCAN+rVV10 by our DFT code.", "cubic_cell_side_angstrom": 10.765, "positions_angstrom": {"Al": [[6.46, 6.72, 7.14], [9.7, 5.52, 1.02], [2.31, 9.42, 10.1], [8.58, 0.67, 2.85], [9.98, 3.99, 8.92], [1.98, 8.21, 2.3], [9.24, 8.34, 6.22], [2.13, 3.56, 7.88], [5.96, 9.82, 3.0], [5.54, 1.83, 1.43], [8.83, 6.82, 8.6], [0.69, 6.08, 6.95], [3.09, 6.78, 8.17]], "B": [[1.6, 2.34, 2.66], [4.26, 3.88, 0.21], [10.09, 8.0, 3.38], [8.31, 3.14, 7.04], [1.45, 8.34, 6.45], [7.1, 10.56, 0.62], [6.66, 2.49, 3.79], [9.97, 0.28, 5.26], [2.81, 10.34, 5.78]], "Ge": [[5.67, 5.86, 9.71], [10.28, 8.28, 0.51], [6.86, 4.89, 2.34], [10.47, 2.55, 0.85], [1.53, 1.49, 9.33], [2.12, 5.36, 1.42]], "O": [[5.44, 4.24, 10.34], [7.16, 6.19, 8.84], [1.14, 3.23, 1.67], [1.1, 2.54, 3.89], [7.33, 9.63, 10.41], [0.47, 1.31, 10.71], [6.43, 3.07, 2.47], [3.22, 4.8, 0.19], [6.19, 3.19, 4.83], [1.99, 5.18, 3.17], [7.44, 10.25, 1.99], [3.15, 6.99, 1.73], [0.71, 6.05, 0.74], [10.08, 5.31, 2.78], [9.8, 0.13, 3.95], [9.94, 3.99, 10.72], [1.22, 8.72, 0.75], [4.84, 0.43, 2.42], [0.16, 7.9, 6.76], [0.41, 5.53, 5.32], [8.59, 0.4, 8.62], [7.27, 1.32, 3.8], [6.58, 0.99, 0.36], [2.02, 5.3, 7.96], [0.71, 7.45, 3.39], [9.22, 1.88, 1.79], [5.27, 5.63, 2.26], [2.68, 7.96, 9.32], [8.23, 7.03, 6.79], [7.9, 5.29, 1.07], [0.54, 2.9, 8.53], [5.33, 8.38, 2.33], [1.98, 3.04, 6.27], [8.23, 4.2, 6.18], [9.43, 6.94, 10.49], [2.34, 7.33, 6.63], [8.18, 1.89, 6.47], [5.73, 8.24, 6.96], [4.01, 9.99, 6.26], [5.94, 5.52, 6.02], [6.12, 9.62, 4.67], [10.16, 5.62, 8.2], [8.53, 3.31, 8.35], [2.94, 2.48, 9.01], [9.86, 9.8, 10.55], [2.63, 0.78, 5.17], [4.2, 2.74, 0.9], [7.53, 5.22, 3.89], [4.72, 6.14, 8.28], [2.76, 9.57, 2.97], [1.71, 10.6, 8.92], [2.37, 1.31, 2.31], [9.6, 8.28, 2.14], [9.43, 8.14, 4.49], [9.09, 10.26, 6.16], [5.33, 7.11, 0.09], [6.53, 10.68, 7.01], [1.67, 9.56, 5.93], [3.28, 10.33, 0.48], [0.09, 1.11, 5.87], [8.91, 8.61, 8.44]], "Si": [[8.65, 9.8, 9.48], [8.02, 0.44, 7.11], [1.45, 1.88, 5.34], [0.54, 5.68, 3.75], [3.26, 0.01, 2.02], [5.59, 9.61, 6.18], [4.83, 7.07, 1.63], [6.95, 4.58, 5.27]]}}, "density": {"method": "The volume that VASP's r²SCAN+rVV10 gave after the learned potential's quench.", "known_error": "It was 4% from the measured density (root mean square) in 45 oxide glasses and dense films.", "g_per_cm3": 2.77}, "thermal_conductivity": {"method": "Calculated by the harmonic theory of Allen and Feldman, in r²SCAN+rVV10 without spin, by our plane-wave PAW DFT code. That relaxed the cell's atoms again at its volume, to 0.003 eV/Å, and found its force constants by perturbation theory, at 500 eV and Γ. They were interpolated to 4×4×4 wavevectors, with the long-ranged forces of the Born charges. A mode's diffusivity sums its couplings to the others by the heat flux, and we gave that sum's delta function a Gaussian's standard deviation of 1.6 meV, which is four spacings of the lower half of the modes. The modes have Bose–Einstein statistics, and the structure is frozen at every temperature. Anharmonicity, the long free paths of sound waves, any electrons' heat and a film's interfaces are left out.", "known_error": "It usually reads low, and it failed its check on films. For about 55 bulk oxide glasses at room temperature, it gave a median 0.8 of the measured value, and 0.65 to 1.1 for eight in ten. About a quarter of those were measured as diffusivities, which we multiplied by our own heat capacities. For 19 oxide and nitride films the median was 0.8 too, but that range was 0.5 to 1.6, and it predicted the changes between one laboratory's films no better than assuming none. In–Zn and In–Ga–Zn oxides read 0.45 to 0.75, and no oxide of Hf or Zr could be checked. Other temperatures are nearly unchecked, and the cold values can be much lower still, as Si₃N₄'s was at 100 K.", "at_300_k_w_per_m_k": 0.757, "along_x_y_and_z_at_300_k_w_per_m_k": [0.668, 0.784, 0.819], "by_temperature_w_per_m_k": {"100 K": 0.383, "150 K": 0.528, "200 K": 0.63, "250 K": 0.703, "300 K": 0.757, "400 K": 0.829, "500 K": 0.873, "600 K": 0.901}}, "dielectric_response": {"method": "Perturbation theory in r²SCAN+rVV10 by our DFT code, on a shifted 2×2×2 mesh, with the ions' part from the harmonic modes at Γ. One soft mode can dominate that part in a cell.", "known_error": "These weren't themselves checked against measurements. In 356 oxide cells both constants were a median 2% above those of a method in VASP, whose static constant erred by about 25% against measured oxides. That one was 1.6 to 1.8 times too high for five of nine films with much La or Zr, and only 0.4 to 0.6 of the four highest measured constants, those of Nb₂O₅, SrTa₂O₆, LaLuO₃ and a bismuth borate.", "electronic_dielectric_constant": 2.48, "static_dielectric_constant": 5.69, "mean_born_charges_e": {"Al": 2.78, "B": 2.2, "Ge": 3.14, "O": -1.65, "Si": 3.22}}, "run_times": ["r²SCAN+rVV10 relaxation, perturbation theory with a field and Allen–Feldman sums in our DFT code (97 atoms): 428 s on 16 vCPUs (AMD EPYC)."]}